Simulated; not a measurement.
{"formula": "HfO2", "space_group": "P2_1/c", "property": "point defect", "of": {"defect": "Sn on Hf's site"}, "method": {"name": "r²SCAN supercell at one k-point, searched from several starting structures in PBEsol, relaxed in VASP, given its energies by single points in our DFT code, corrected for its size, and set against HSE06's band edges, with VASP's changes of energy in a larger supercell of 144 atoms", "program": "VASP 6.6.1 for the supercells' structures, with our DFT code for their energies, our DFT code for the band edges and the permittivity, and pydefect 0.10.1 for the correction", "known_error": "This sort of defect wasn't checked systematically, but donors' levels deeper than 0.1 eV were 0.4 eV from measured ones on average, and anion vacancies' 0.6 eV; formation energies were 0.5 eV off for Schottky and Frenkel pairs, nearly all in halides, and a like calculation of neutral oxygen vacancies was 0.8 eV off; those tests had no larger supercell. All those tests but the oxygen vacancies' had VASP's energies for the supercells, and not our DFT code's. The cells weren't relaxed again in our DFT code, which would usually change the energies only slightly. A capture's relaxation and emission peak are more sensitive to that."}, "notes": ["Charges from +2 to −2 were calculated, in a supercell of 72 atoms whose images lie 9.5 Å apart. There, at one mean-value k-point, away from Γ, VASP relaxed 47 defect structures with PBEsol, and then, with r²SCAN, the best at each charge that the defect held. A relaxation stops, often at its first step in the second functional, once it is predicted to gain under 4 meV more in the first or 8 meV in the second, and that gain is counted. One that runs out of steps may have up to 50 meV left. The size correction (after Kumagai and Oba) uses a static permittivity of 15 to 20 by axis.", "An electron that might trap itself beside it wasn't sought. This Sn has no valence electron left to give once the defect's charge is 0, so at +2 the further holes are on the host's atoms. Only the nearest neighbours are listed, so longer bonds may be left out. HSE06 often makes so wide a gap too narrow, by a few tenths of an eV or, in the widest, by over 2 eV, so levels may lie further from one edge or both than is given, and one just inside the true gap may be missed. The edges' error also passes into the formation energies of charged states, and of those with a shallow or localised carrier.", "The remaining notes are on the crystal's structure and ground state.", "The gap in r²SCAN is typically 20 to 30% too narrow, by our tests."], "caution": "Some of these results are doubtful; see the notes after them.", "values": {"host_band_gap_eV": 5.69, "stable_charges": [0, -2], "further_charges_may_be_stable": true, "transition_levels": [{"charges": "0/-2", "above_valence_band_eV": 4.48, "below_conduction_band_eV": 1.2}], "formation_energy_with_fermi_level_at_valence_band_top_eV": {"0": 0.54, "-1": 5.23, "-2": 9.51}, "formation_energy_with_fermi_level_in_mid_gap_eV": 0.54, "growth_for_these_energies": {"favours_the_defect": "most", "chemical_potentials_from_elements_at_0_K_eV": {"Sn": 0.0, "Hf": -5.8}, "in_equilibrium_with": ["solid SnO₂ from the Materials Project"]}, "capture_of_a_carrier": {"charge_before": -2, "captures": "hole", "zero_phonon_line_eV": 4.29, "relaxation_energy_eV": null, "mean_phonon_energy_meV": null, "huang_rhys_factor": null, "classical_barrier_to_nonradiative_capture_eV": null, "emission_peak_if_radiative_eV": null, "emission_width_at_300_K_eV": null}}, "structure": {"cell": {"a": 5.115, "b": 5.181, "c": 5.296, "beta": 99.48}, "sites": [["Hf", "4e", 0.2238, 0.0419, 0.2918], ["O", "4e", 0.0519, 0.7424, 0.5216], ["O", "4e", 0.4302, 0.1667, 0.6556]], "relaxed_in": "r²SCAN", "starting_structure": "a measured one from the Crystallography Open Database"}, "ground_state": {"method": "r²SCAN", "program": "our DFT code", "energy_above_hull_meV_per_atom": 0, "magnetic_order": "none"}, "notes_on_the_results": {"notes": ["Aligned by the mean electrostatic potential, HSE06's valence-band top lies 0.69 eV below r²SCAN's, and its conduction-band bottom 0.45 eV above r²SCAN's, whose gap is 4.55 eV with the supercell's settings. These values leave out spin–orbit coupling, which hardly changes the ground state's gap. Unless it is said below, a deep level stays put while those edges move, so its depth changes by that edge's shift.", "The formation energies and levels are from single points in our DFT code with r²SCAN, at the same k-point, on the structures that VASP relaxed: the perfect cell's and the defect's at charges of +2, 0, −1 and −2, and also as the trapped hole distorts it. The elements' energies are our DFT code's too, as the chemical potentials are. The structures, the spins, the orbitals that decide which states count, the changes in the larger supercell and the relaxation that follows a capture are VASP's. So are r²SCAN's own gap and band edges above, and the energy by which the perfect crystal traps a carrier, which therefore compares only roughly with the energies here.", "With r²SCAN, VASP also relaxed the states that are stable or nearly so in a larger supercell, of 144 atoms whose images lie 12.4 Å apart, and corrected them likewise. That changed their energies by +0.10 eV at +2, +0.02 eV at +1 with the hole trapped, 0.00 eV at 0, −0.02 eV at −1 and −0.10 eV at −2. The results include those changes, while the structures, the relaxation that follows a capture and any other state's energy are the first cell's. Counting from the valence-band top, the first cell alone gave (+2/+1) unsettled at 0.19 eV; (+1/0) at 0.53 eV; (0/−2) at 4.53 eV. Not all of that is settled.", "The charges' crossing (+2/0) lies 0.30 eV above the valence-band top. The level (0/−2) takes more than one electron at once (negative U), and there the charge −1 lies 0.20 eV higher.", "At a charge of 0, it has 7 O at 2.05 to 2.35 Å, where Hf had 7 O at 2.04 to 2.25 Å. At a charge of +2, it has 7 O at 2.03 to 2.37 Å, where Hf had 7 O at 2.04 to 2.25 Å, and one O atom has moved 0.9 Å off its site, and two O have formed a bond of 1.52 Å. At a charge of −2, it has 7 O at 2.16 to 2.56 Å, where Hf had 7 O at 2.04 to 2.25 Å. At a charge of +1 the defect has the localised hole. 67% of its orbital is on one O, with 8% on another O nearby. The first O's 2 bonds to Hf, of 2.05 to 2.13 Å, lengthen by 0.11 Å, and its bond to Sn, of 2.06 Å, lengthens by 0.08 Å.", "At a charge of −2 the defect can capture a hole from the valence-band top, which frees 4.29 eV. The energy that the atoms then give to phonons is too sensitive to the small forces that were left on the initial structure, so it isn't given, and nor is what follows from it. Any error in HSE06's gap passes into these energies. This capture is at the level (−1/−2), 4.29 eV above the valence-band top and 1.40 eV below the conduction-band bottom. That isn't among the levels above, since the state at a charge of −1 misses being stable by 0.20 eV where it comes nearest. In that state, with one unpaired electron and 45% of the atoms' spin on one Sn, it has 7 O at 2.09 to 2.48 Å, where Hf had 7 O at 2.04 to 2.25 Å. The hole is taken from its band's edge, though by this method it first traps itself in this crystal, by 0.40 eV, which would lower the zero-phonon line by as much.", "A hole traps itself beside it by 0.48 eV, and in the perfect crystal by 0.40 eV, both by VASP, so the defect hardly binds it, and the energy and levels at a charge of +1 aren't counted. Whether a charge more positive than 0 is stable isn't known, since that turns on an energy that this method can't give.", "These numbers aren't settled, and are only for information. With the Fermi level at the valence-band top, the formation energy came out at −0.07 eV at a charge of +2 and 0.04 eV at +1. A localised carrier's energy is from an orbital of the distorted cell without it, and moves with its band edge from r²SCAN to HSE06. Counted from the valence-band top, the runs put the level (+2/+1) at 0.11 eV and the level (+1/0) at 0.50 eV.", "O₂ is taken as no richer than at 1000 K and 1 bar, and all else is at 0 K. With the Fermi level less than 0.93 eV below the conduction-band bottom its energy is below zero, so it would form until it had pushed the Fermi level back.", "This defect has settled charges or levels only in r²SCAN, so no other functional confirms them. The defect wasn't calculated in DD-RSH-CAM."]}, "run_times": {"this_property": ["Our DFT code, r²SCAN single point, 7 runs: from 15 s (12 atoms, 72 k-points) to 2.8 min (72 atoms, 1 k-point, spin-polarised, charged cell) on 4 vCPUs (Intel Xeon), summing to 8.4 min.", "Our DFT code, HSE06 single point with band energies (12 atoms, 40 k-points, bands at 5 k-points): 63 s on 16 vCPUs (Intel Xeon).", "Our DFT code, r²SCAN single point with band energies, 2 runs (12 atoms, 126 k-points): 9 s (bands at 16 k-points) and 15 s (bands at 4 k-points) on 4 vCPUs (Intel Xeon).", "Our DFT code, r²SCAN DFPT Γ-point phonons, permittivity and Born charges with their ground state (12 atoms, 72 k-points, further k-points of its own for the field's response): 29 s on 16 vCPUs (Intel Xeon).", "pydefect, finite-size charge corrections, 60 runs: 1 to 7 s each on 4 vCPUs, summing to 2.3 min.", "Its runs, timed or not, include those on the perfect crystal, and any on an element, but not those behind its hull of competing phases."]}}